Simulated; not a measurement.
{"step": "Al(dmap)(CH3)2* → Al(dmap)(CH3)* + CH3*", "abbreviations": {"dmap": "1-dimethylamino-2-propoxide, C5H12NO"}, "face": "θ-CuAl₂(001)", "about": "Part of a network of reactions for the thermal atomic layer deposition of CuAl2 on itself. The slab was cut from the crystal at rev-vdW-DF2's lattice (a = 6.044, c = 4.870 Å), and is 7.1 Å thick, with its lowest 55% of atoms held and Al outermost. In rev-vdW-DF2 it had the lowest surface energy of 29 endings of 9 low-index faces that aren't polar, each in its smallest cell, at chemical potentials midway between those of the film's equilibria with its two neighbouring solids. In rev-vdW-DF2's tests of this slab with Cl, CO and an adatom, a finer k-mesh than the energies' moved an energy of adsorption by up to 0.07 eV (5.8%), a wider cell (where the site was the same) by 0.02 eV (1.8%), and more held layers by 0.10 eV (8.0%), where the percentages are of those energies' mean size. The film is taken to be this form of the crystal, though it may grow in another, or be amorphous.", "method": "Plane-wave PAW DFT in our DFT code. rev-vdW-DF2 made the structures and vibrations, from starts that learned potentials proposed, and r²SCAN+rVV10, optB88-vdW and RPBE are single points on those structures. optB88-vdW is close kin to rev-vdW-DF2, so their agreement shows little, and RPBE has no dispersion, so it binds large fragments too weakly. A star marks what is adsorbed. Each fragment is alone in its cell on a clean face, where a film that grows is crowded and rough. Energies are electronic, with no zero-point energy unless they say so. The slab is Al80Cu30, with its lowest 60 atoms held, in a cell of 1.83 nm² by 25 Å, with a dipole correction. Its k-mesh is 2×2 shifted for structures and 3×3 for energies, which are extrapolated from a Gaussian smearing of 0.2 eV. Each energy had a search for lower electronic states. rev-vdW-DF2's also tested for a magnet, and the other methods have spin only where it found one. Wavenumbers are with the slab held still, so by the reduced mass the stretch of a bond to one of its atoms is too low, by up to about half where that atom is much the lighter. Reactants and products are each at their lowest found, and apart, from runs that aren't among those timed here. Free molecules and solids were relaxed in rev-vdW-DF2 too, in cells and meshes of their own, and each method has one cutoff for them and the slab. Atoms count as bonded within 1.22 times the sum of their covalent radii plus 0.1 Å, and hollows of different stacking aren't told apart.", "search": "The learned potential PET-MAD began 18 scans and 40 guesses with the bonds half made, and refined the lowest, which it also tried at 24 other places. Another learned potential climbed from 32 copies of the lowest tops. DFT tried 3 of the lowest paths, and a lower one may exist. Moves between sites and conformers are taken to be faster than the step. One calculator jumped between all these structures, which is the likely cause of any warning on its trajectory's energy.", "known_errors": ["Against 15 barriers of small molecules on Ru, Rh, Ir and NiAl, derived from measurements (three are those of functionals that match molecular beams, one of them RPBE), the mean absolute error was 0.41 eV (46% of the mean size) in rev-vdW-DF2, 0.50 (55%) in r²SCAN+rVV10, 0.35 (39%) in optB88-vdW and 0.16 (18%) in RPBE. On average rev-vdW-DF2 put the 7 from the gas 0.56 eV (77%) too low, the 5 splittings on the surface 0.29 eV (31%) too low and the 3 recombinations 0.28 eV (22%) too high. In rev-vdW-DF2, 29 differences between them of over 0.2 eV (0.87 on average) were 58% off, and 86% had the right sign. So rev-vdW-DF2 missed our pass mark (0.2 eV and 25%, with differences under 50% off and 85% right in sign). RPBE met it. Trends between faces are barely tested. No measured case had a halogen, a precursor or a large ligand, or was on Mo or a silicide.", "In all 26 whole reactions that were checked against tabulated enthalpies (of metal halides, carbonyls and RuO₄), all four methods put the way from the gaseous precursor to the film too far uphill, by a mean 1.6 to 1.9 eV a molecule (47% to 57% of the mean size). Their spread doesn't show this error, and how it's shared among the steps is unknown.", "A random 162 steps were searched again on PET-MAD alone, about three times as hard and from another seed. In rev-vdW-DF2 its top was over 0.1 eV lower (about 14% of a typical barrier) in 24, and that much higher in 11. Only 10 of the lower ones were converged saddles that lead to the products, and those were at most 0.5 eV lower.", "As a test of the program alone, VASP made r²SCAN+rVV10 single points on the same structures for 1099 steps of smaller fragments without spin. Its barriers differed from our DFT code's by a mean 0.004 eV (0.6% of their mean size), and by at most 0.03."], "outcome": "The top is a saddle that was converged on DFT's forces, with a negative curvature along its mode. DFT relaxations from its two sides gave the structures before and after it. Those could stop at 0.05 eV/Å, so either may be a shelf and no true minimum.", "top_above_the_reactants_eV": {"rev-vdW-DF2": 0.33, "r²SCAN+rVV10": 0.3, "optB88-vdW": 0.39, "RPBE": 0.46, "range": "0.16 eV, 43% of their mean size (0.09 eV without RPBE)"}, "top_above_the_free_molecule_eV": {"rev-vdW-DF2": -1.32, "r²SCAN+rVV10": -1.49, "optB88-vdW": -1.38, "RPBE": 0.27, "range": "1.76 eV, 158% of their mean size (0.17 eV without RPBE)", "signs": "differ, but only by RPBE's"}, "reaction_energy_eV": {"rev-vdW-DF2": -0.09, "r²SCAN+rVV10": 0.01, "optB88-vdW": -0.1, "RPBE": -0.42, "range": "0.43 eV, 277% of their mean size (0.11 eV without RPBE)", "signs": "too near zero to tell"}, "rates": {"about": "By transition-state theory, at kT/h over the highest in free energy of the top and the two sides, with no tunnelling, diffusion or count of equivalent paths. Where two fragments meet, a constant is per site, and is to be multiplied by both coverages. The adsorbate's atoms vibrate harmonically on a rigid slab, with imaginary modes and those under 50 cm⁻¹ raised to that, which understates the entropy of what is loosely bound.", "°C": [200, 300, 400], "forward": {"rev-vdW-DF2_zero_point_change_to_the_top_eV": 0.0, "rev-vdW-DF2_prefactor_over_the_top_at_300_°C_per_s": "1.0e+12", "log10_rate_constant_per_s": {"rev-vdW-DF2": [8.5, 9.1, 9.6], "r²SCAN+rVV10": [8.8, 9.4, 9.8], "optB88-vdW": [7.9, 8.6, 9.1], "RPBE": [7.1, 8.0, 8.6], "range": [1.7, 1.4, 1.2], "range_without_RPBE": [0.9, 0.8, 0.7]}}, "backward": {"rev-vdW-DF2_zero_point_change_to_the_top_eV": 0.01, "rev-vdW-DF2_prefactor_over_the_top_at_300_°C_per_s": "1.0e+11", "log10_rate_constant_per_s": {"rev-vdW-DF2": [6.5, 7.3, 7.8], "r²SCAN+rVV10": [7.8, 8.4, 8.7], "optB88-vdW": [5.7, 6.6, 7.3], "RPBE": [1.6, 3.2, 4.3], "range": [6.2, 5.2, 4.4], "range_without_RPBE": [2.1, 1.8, 1.4]}}, "from_the_gas": {"about": "Of an ideal gas that is trapped at every collision, and then either leaves or takes this step, on 15 sites a nm².", "collisions_per_site_and_s_at_10_Pa": [6400.0, 5800.0, 5400.0], "log10_chance_per_collision": {"rev-vdW-DF2": [0.0, 0.0, 0.0], "r²SCAN+rVV10": [0.0, 0.0, 0.0], "optB88-vdW": [0.0, 0.0, 0.0], "RPBE": [-10.3, -9.6, -9.1], "range": [10.3, 9.6, 9.1], "range_without_RPBE": [0.0, 0.0, 0.0]}}}, "in_rev-vdW-DF2": {"apart": {"Al(dmap)(CH3)2*": "Al to 3 Al; O to 1 Al; N to 1 Al", "Al(dmap)(CH3)*": "Al to 3 Al; O to 1 Al", "CH3*": "C to 1 Al"}, "along_the_path": {"before": {"eV_against_the_top_on_the_structures_mesh": -0.09, "parting_Al1–C2_Å": 2.13, "bonded": "Al to 4 Al and 1 Cu; C to 1 Al; O to 1 Al; N to 1 Al"}, "top": {"eV_against_the_top_on_the_structures_mesh": 0.0, "parting_Al1–C2_Å": 2.67, "bonded": "Al to 4 Al and 1 Cu; C to 1 Al; O to 1 Al; N to 1 Al"}, "after": {"eV_against_the_top_on_the_structures_mesh": -0.03, "parting_Al1–C2_Å": 3.19, "bonded": "Al to 4 Al and 1 Cu; C to 1 Al; O to 1 Al; N to 1 Al"}}, "at_the_top": {"bonds_to_the_slab_Å": {"Al1–Cu(s)": [2.45], "Al1–Al(s)": [2.82, 2.82, 2.86, 2.96], "C2–Al(s)": [2.07], "O16–Al(s)": [1.91], "N20–Al(s)": [2.24]}, "own_bonds_Å": {"Al1–C6": 1.98, "C10–C14": 1.53, "Al1–O16": 1.88, "C14–O16": 1.44, "C14–C17": 1.53, "C17–N20": 1.5, "N20–C21": 1.48, "N20–C25": 1.49}, "bader_charge_e": -0.66, "bader_charges_e": {"Al1": 1.88, "C2": -0.75, "C6": -0.7, "C10": 0.02, "C14": 0.49, "O16": -1.46, "C17": 0.27, "N20": -1.08, "C21": 0.28, "C25": 0.27}, "work_function_eV": {"clean": 4.06, "with_it": 3.27}, "d_band_centre_of_the_bonded_atoms_when_clean_eV": -3.83, "largest_move_of_a_slab_atom_Å": 0.42, "wavenumbers_cm-1": "93i 72 83 88 97 101 137 145 150 164 186 195 200 207 209 225 234 282 297 319 335 363 392 409 451 475 519 557 560 614 634 644 660 803 844 891 913 976 1005 1036 1071 1077 1113 1153 1161 1164 1174 1216 1275 1300 1347 1355 1366 1380 1384 1387 1398 1405 1408 1417 1425 1431 1434 1438 1441 1452 2893 2903 2908 2912 2919 2931 2937 2953 2982 2989 2992 2997 3004 3006 3018 3028 3035 3044", "structure_Å": "Al1 0.00 0.00 1.60; C2 0.15 2.53 2.43; H3 -0.85 2.61 2.88; H4 0.64 3.52 2.54; H5 0.76 1.85 3.04; C6 -1.01 -0.43 3.25; H7 -0.40 -0.32 4.17; H8 -1.41 -1.45 3.22; H9 -1.87 0.25 3.35; C10 3.38 0.77 3.58; H11 4.17 0.99 2.84; H12 3.87 0.56 4.55; H13 2.75 1.66 3.69; C14 2.55 -0.44 3.13; H15 1.78 -0.64 3.90; O16 1.84 -0.16 1.91; C17 3.48 -1.65 3.02; H18 3.89 -1.82 4.03; H19 4.33 -1.41 2.35; N20 2.89 -2.94 2.54; C21 1.56 -3.20 3.15; H22 1.63 -3.15 4.25; H23 1.23 -4.20 2.85; H24 0.82 -2.47 2.78; C25 3.79 -4.03 2.99; H26 4.81 -3.84 2.64; H27 3.78 -4.09 4.09; H28 3.45 -4.99 2.57; Cu(s) -0.04 0.29 -0.83; Al(s) 2.40 0.36 0.16; Al(s) 0.18 -2.23 -0.12; Al(s) -0.02 2.58 0.37; Al(s) -2.47 0.22 -0.02; Al(s) 2.73 -2.93 0.30"}}, "notes": ["Whatever has over nine atoms other than H is in a wider cell than the rest. Each energy is taken against its own cell's clean slab.", "No barrier was sought between the gas and its adsorbed state."], "run_times": ["a search for a fragment's poses with the learned potential PET-MAD (138 atoms): 1,547 s on 16 vCPUs (AMD EPYC).", "a search for a step's saddles with the learned potential PET-MAD (138 atoms): 2,345 s on 16 vCPUs (AMD EPYC).", "rev-vdW-DF2 search for a saddle and its ends in our DFT code, with the learned potential PET-MAD choosing the steps (138 atoms): 1,235 s on 16 vCPUs (Intel Xeon).", "rev-vdW-DF2 relaxation of a slab in our DFT code (110 atoms): 31 s on 16 vCPUs (AMD EPYC).", "rev-vdW-DF2 single point on a slab in our DFT code, with a search for lower electronic states, 3 runs (110 to 138 atoms): 31 to 844 s each on 16 vCPUs (AMD EPYC, Intel Xeon).", "r²SCAN+rVV10 single point on a slab in our DFT code, with a search for lower electronic states, 2 runs (110 to 138 atoms): 165 to 500 s each on 16 vCPUs (AMD EPYC, Intel Xeon).", "optB88-vdW single point on a slab in our DFT code, with a search for lower electronic states, 2 runs (110 to 138 atoms): 66 to 81 s each on 16 vCPUs (AMD EPYC).", "RPBE single point on a slab in our DFT code, with a search for lower electronic states, 2 runs (110 to 138 atoms): 41 to 90 s each on 16 vCPUs (AMD EPYC, Intel Xeon).", "searches for saddles and their ends with a learned potential, and not DFT (138 atoms): 9 s on one shared H100.", "rev-vdW-DF2 force constants of an adsorbate by finite differences in our DFT code, 5 runs (138 atoms): 626 to 1,393 s each on 16 vCPUs (AMD EPYC)."]}